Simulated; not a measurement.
{"formula": "CaRhBi", "space_group": "Pnma", "property": "plasma frequency and Fermi velocity", "method": {"name": "r²SCAN", "program": "The DFT code and BoltzTraP2 26.3.1", "known_error": "In our tests on 28 metals, its plasma frequencies missed the measured ones by 13% in the median and were mostly too high, most of all in the magnets Fe and FeSn, at 1.7 and 2.6 times the measured."}, "notes": ["BoltzTraP2 interpolated the bands from 882 irreducible k-points. The sums over the Fermi surface are at 300 K, without spin–orbit coupling. The plasma frequency is Drude's, unscreened. All electrons are taken to have one mean free path λ, which isn't calculated. Correlations that make electrons heavier are left out."], "structure": {"cell": {"a": 7.41, "b": 4.711, "c": 7.948}, "sites": [["Ca", "4c", 0.0148, 0.25, 0.1987], ["Rh", "4c", 0.3052, 0.25, 0.9133], ["Bi", "4c", 0.1873, 0.25, 0.5876]], "relaxed_in": "r²SCAN", "starting_structure": "a calculated one, made by putting other elements into a structure from the Materials Project or the Crystallography Open Database and relaxing it with the learned potential PET-OMat"}, "values": {"plasma_frequency_eV": 3.46, "rms_fermi_velocity_1e5_m_per_s": 4.55, "resistivity_times_mean_free_path_1e-16_ohm_m2": 20.0, "lowest_plasma_frequency_eV": 3.06, "highest_plasma_frequency_eV": 3.82, "resistivity_times_mean_free_path_along_best_axis_1e-16_ohm_m2": 16.0, "resistivity_times_mean_free_path_along_worst_axis_1e-16_ohm_m2": 25.6}, "ground_state": {"method": "r²SCAN", "program": "dft", "energy_above_hull_meV_per_atom": 21, "magnetic_order": "none"}, "notes_on_the_results": {"notes": ["The plasma frequency is 3.82 eV along b, 3.45 along c and 3.06 along a, with a root mean square of 3.46. On their own k-mesh, these sums have 0.51 states per eV and atom at the Fermi level.", "The resistivity times λ is 16.0 × 10⁻¹⁶ Ω m² along b, 20.7 along c and 25.6 along a, with a harmonic mean of 20.0."]}, "run_times": {"this_property": ["r²SCAN single point with band energies, 7 runs (12 atoms, 168 k-points): from 10 s (bands at 60 k-points) to 43 s (bands at 882 k-points) on 16 vCPUs (AMD EPYC), summing to 2.9 min.", "BoltzTraP2, band interpolation and Boltzmann transport, 4 runs (12 atoms): from 3 s (8 bands, 60 irreducible k-points) to 6 s (9 bands, 882 irreducible k-points) on 4 vCPUs (AMD EPYC), summing to 17 s.", "Together these used 47 vCPU-minutes."]}}